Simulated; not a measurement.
{"formula": "Ba6RhIn", "space_group": "C2/m", "property": "orbital make-up of the electronic states", "method": {"name": "r²SCAN+rVV10, with Löwdin's projections of the states", "program": "our DFT code", "known_error": "In our tests on 61 crystals, our DFT code and VASP agreed within 0.05 eV on a centre and 1 point on a share nine times in ten, but another choice of orbitals often changes a share by 10 to 60% of itself, and typically moves a centre by 0.1 eV, or by 0.3 for an early metal's d and 0.7 for a metal's p."}, "notes": ["Our DFT code projects the states on free atoms' orbitals, made orthogonal by Löwdin's method, and our own script averages over energy, so counts and shares are approximate.", "A shell's centre is the mean energy of the middle 80% of its filled states, over all its element's atoms, and its marks are the means around their 10% and 90% points. Its count includes its share of the bonds, so a formally empty shell has one too.", "Energies are from the Fermi level, and states are counted down to −12 eV, or −17 for Ba 5p, In 5s and In 5p. A shell may have gaps between its marks, so its centre is a mean and needn't be a level. Weight in a distant band can pull a mark far out, and the centre too.", "Densities of states are of both spins, and are converged to about 5%, except beside narrow peaks and in dips. Those at the Fermi level are averaged over about 0.1 eV, so beside a steep edge they take in its tail.", "The rest of the states lies in shells that aren't named, such as most elements' outer s, or in no orbital, as between the atoms. Most metals' empty p shells aren't projected on, so their neighbours' counts and shares take in part of that weight.", "The empty d shell of Ba is projected on for the shares, and not for the counts.", "The d shell of Ba is wide enough to take in part of the neighbours' states, so its weight at the Fermi level can be too high.", "These states are calculated without spin–orbit coupling, which would split Ba 5p and In 5p."], "caution": "The crystal's structure or ground state is in some doubt; see the notes after the results.", "structure": {"cell": {"a": 8.542, "b": 12.912, "c": 7.735, "beta": 105.1}, "sites": [["Ba", "4i", 0.271, 0, 0.8102], ["Ba", "8j", 0.1766, 0.1623, 0.2554], ["Rh", "2a", 0, 0, 0], ["In", "2d", 0, 0.5, 0.5]], "relaxed_in": "r²SCAN+rVV10", "starting_structure": "a calculated one from the Alexandria database"}, "values": {"states_at_the_fermi_level_per_eV_per_atom": 0.73, "mean_states_per_eV_per_atom_in_ranges_from_the_fermi_level": {"−1.5 to 0 eV": 0.83, "−0.3 to 0 eV": 0.94, "0 to 0.3 eV": 0.7, "0 to 1.5 eV": 1.38}, "shares_at_the_fermi_level_percent": {"Ba 5d": 64, "In 5p": 18, "Rh 4d": 2, "the rest": 16}, "states_at_the_fermi_level_per_eV_per_atom_of_its_element": {"Ba 5d": 0.63, "Rh 4d": 0.095, "In 5s": 0.024, "In 5p": 1.06}}, "ground_state": {"method": "r²SCAN+rVV10", "program": "our DFT code", "energy_above_hull_meV_per_atom": 85, "magnetic_order": "antiferromagnetic"}, "notes_on_the_results": {"notes": ["Within 1.5 eV of the Fermi level the density of states, per eV and atom and averaged over about 0.1 eV, is highest (1.90) at +1.00 eV. Within 1.5 eV of the Fermi level it is lowest (0.14) at the lower end of that range.", "The remaining notes are on the crystal's structure and ground state.", "Only some starts reach its moments, and DFT often gives such a metal moments that the real one lacks, so this one's may not be real.", "In its magnetic order, a distortion strains the crystal by up to 1.6% and shifts atoms by up to 0.09 Å, which is averaged out in the structure that is given."]}, "run_times": {"this_property": ["Our DFT code, r²SCAN+rVV10 single point with density of states, 5 runs (16 atoms, 405-point k-mesh for the density of states, spin-polarised): from 8.9 min (75 k-points) to 17 min (196 k-points) on 16 vCPUs, summing to 66 min.", "Our DFT code, r²SCAN+rVV10 single point with density of states (16 atoms, 196 k-points, 405-point k-mesh for the density of states, spin-polarised): 6.9 min on 32 vCPUs (AMD EPYC).", "Together these used 21 vCPU-hours.", "Of these, the runs added for the analysis of the shells (methods run: r²SCAN+rVV10) used 15 vCPU-hours.", "Of these, the runs added for the analysis of the Fermi level (methods run: r²SCAN+rVV10) used 6.5 vCPU-hours.", "A calculation may also rest on runs that weren't added for it."]}}